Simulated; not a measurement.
{"formula": "Pd3Te2", "space_group": "Cmcm", "property": "surface energy and work function", "of": {"face": "(1 0 0)", "termination": "Pd3Te2, with Pd3Te2 at 1.95 Å beneath it as cut"}, "method": {"name": "r²SCAN on a slab", "program": "dft", "known_error": "In our r²SCAN tests, work functions were 0.2 eV too low on average and up to 0.7 (37 faces of 16 crystals), and five elements' mean surface energies within 21% of measurement; compounds' are untested."}, "notes": ["The surface stress is rough: in our test on one face of a metal, it went from 0.8 to 1.9 N/m with the mesh and the thickness.", "The cut breaks 23.6 Pd–Te (2.72 to 2.90 Å) and 3.9 Pd–Pd (3.18 Å) bonds per nm², for the two new faces together.", "The slab is bare and stoichiometric. A learned potential (PET-OMat) chose its cut and starting positions, from which r²SCAN relaxed it. A reconstruction may have been missed, and no other thickness was tried.", "The values leave out spin–orbit coupling.", "The remaining notes are on the crystal's structure and ground state.", "A real form can lie above another if it is made at high pressure or temperature. DFT can also misrank two forms, as r²SCAN puts rutile above anatase, and hcp Co above bcc."], "structure": {"cell": {"a": 3.903, "b": 12.818, "c": 7.932}, "sites": [["Pd", "4c", 0, 0.4655, 0.25], ["Pd", "8f", 0, 0.3381, 0.5688], ["Te", "4a", 0, 0, 0], ["Te", "4c", 0, 0.2578, 0.25]], "relaxed_in": "r²SCAN", "starting_structure": "a calculated one from the Materials Project", "slab": {"atoms": 60, "thickness_A": 11.7, "surface_cell": {"a": 7.93, "b": 12.82, "gamma": 90.0}}}, "values": {"surface_energy_J_per_m2": 0.58, "work_function_eV": 4.71, "tensile_surface_stress_averaged_over_directions_N_per_m": -0.1, "outer_atoms_move_out_from_slab_middle_A": {"Te": {"least": -0.07, "greatest": 0.29}, "Pd": -0.46}}, "ground_state": {"method": "r²SCAN", "program": "dft", "energy_above_hull_meV_per_atom": 63, "magnetic_order": "none"}, "notes_on_the_results": {"notes": ["The remaining notes are on the crystal's structure and ground state.", "The crystal lies 63 meV per atom above another structure of this formula, one from OQMD in space group R32."]}, "run_times": {"this_property": ["The learned potential PET-OMat, first guess at the structure, which DFT may not use (10 atoms): 7 s on 4 vCPUs (Intel Xeon).", "The learned potential PET-OMat, screening and relaxations of candidate slabs, 4 runs (at most 112 atoms): from 28 s (1 face) to 7.8 min (13 faces) on 16 vCPUs, summing to 11 min.", "r²SCAN relaxation in a fixed cell, 4 runs (cell with vacuum): from 3.9 min (40 atoms, 25 k-points, 5 steps) to 15 min (40 atoms, 30 k-points, 9 steps) on 16 vCPUs (AMD EPYC), summing to 30 min.", "r²SCAN single point, 7 runs: from 30 s (10 atoms, 1,127 k-points) to 4.5 min (40 atoms, 63 k-points, cell with vacuum) on 16 vCPUs, summing to 17 min.", "Together these used 15 vCPU-hours.", "These runs were for 4 cuts of its faces together."]}}